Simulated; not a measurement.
{"formula": "MgPdTeO6", "space_group": "P-31c", "property": "relaxed structure and formation energy", "method": {"name": "r²SCAN", "program": "dft", "known_error": "On oxides and halides in our tests, it missed measured formation enthalpies by 0.07 eV per atom and volumes by 1% on average. Its competing phases and elements may have used any of our builds. Put on one zero, their energies agreed within 0.13 meV per atom in nine of ten, but about one magnetic run in fifty ended in another state."}, "notes": ["A learned potential took the relaxation's first steps, and DFT finished it. No distortion of lower symmetry was looked for, except any that an order of spins or orbitals brings, so the crystal may be unstable against one.", "The values with spin–orbit coupling rest on a further run, with no atom moved. All the others leave it out.", "The hull is built from a list of measured and predicted phases of these elements, in the same method. Most of those were relaxed by a learned potential and then loosely by DFT, which in a few left the potential's cell as it was.", "In our tests the cohesive energies of 22 transition metals missed by 0.4 eV per atom on average, and a compound carries its elements' errors in proportion.", "Our list of phases has no other structure of this formula, so none was compared.", "In our tests on compounds of Rh, Ir, Pd, Pt or Au with oxygen or a halogen, the gap in r²SCAN was typically 30 to 50% narrower than HSE06's, which may itself be too wide."], "structure": {"cell": {"a": 5.081, "c": 9.034}, "sites": [["Mg", "2b", 0, 0, 0], ["Pd", "2c", "1/3", "2/3", 0.25], ["Te", "2d", "2/3", "1/3", 0.25], ["O", "12i", 0.0089, 0.3551, 0.6326]], "relaxed_in": "r²SCAN", "before_relaxation": {"source": "a calculated one from the Alexandria database", "space_group": "P-31c", "cell": {"a": 5.151, "c": 9.188}, "sites": [["Mg", "2b", 0, 0, 0], ["Pd", "2c", "1/3", "2/3", 0.25], ["Te", "2d", "2/3", "1/3", 0.25], ["O", "12i", 0.0094, 0.3559, 0.6323]]}}, "values": {"formation_energy_eV_per_atom": -1.345, "energy_above_hull_meV_per_atom": 0, "cohesive_energy_eV_per_atom": 4.14, "band_gap_eV": 2.08, "gap_is_direct": false, "least_direct_gap_eV": 2.11, "density_g_per_cm3": 5.83, "volume_Å3_per_atom": 11.22, "magnetic_order": "none", "formation_energy_with_spin_orbit_eV_per_atom": -1.339, "band_gap_with_spin_orbit_eV": 2.09, "least_direct_gap_with_spin_orbit_eV": 2.11, "dimensions_of_bonding": 3, "is_polar": false, "nearest_neighbours_Å": {"Te–O": 1.93, "Pd–O": 1.99, "Mg–O": 2.15}, "neighbours": {"Mg": "6 O at 2.15 Å [MgO₆ octahedron]", "Pd": "6 O at 1.99 Å [PdO₆ octahedron, angles 82 to 94°]", "Te": "6 O at 1.93 Å [TeO₆ octahedron, angles 85 to 93°]", "O": "1 Te at 1.93 Å, 1 Pd at 1.99 Å and 1 Mg at 2.15 Å"}, "shortest_distances_of_other_pairs_Å": {"Mg–Pd": 3.7}, "lowest_mixture_of_other_formulas": [{"formula": "MgTeO4", "space_group": "P2/c", "share_of_atoms": 0.667, "formation_energy_eV_per_atom": -1.775, "structure_is_from": "the Materials Project"}, {"formula": "PdO2", "space_group": "Pnnm", "share_of_atoms": 0.333, "formation_energy_eV_per_atom": -0.449, "structure_is_by_analogy": true}], "energy_above_that_mixture_meV_per_atom": -13}, "notes_on_the_results": {"notes": ["Through its 6 O, Mg shares corners with 6 Pd and 6 Te. Through its 6 O, Pd shares edges with 3 Te, and corners with 6 Mg. Through its 6 O, Te shares edges with 3 Pd, and corners with 6 Mg.", "The formation energy is relative to hcp Mg, fcc Pd (ferromagnetic in r²SCAN, unlike the real metal; the moments lower that metal by about 10 meV per Pd atom), trigonal Te and O₂ molecules.", "The relaxed crystal is itself among the listed phases, one from Alexandria.", "No moments survive from a start with parallel spins.", "The band gap is indirect, from a point near k = (0.55, −0.27, 0.41) to a point near k = (0.22, 0.22, 0.41). At their nearest, the two edges' k-points lie 0.18 Å⁻¹ apart. The least direct gap lies at a point near k = (0.25, 0.21, 0.47). Here k is in the reciprocal axes of the conventional cell."]}, "run_times": {"relaxation_and_ground_state": ["The learned potential PET-MAD, first guess at the structure, which DFT may not use (18 atoms): 14 s on 4 vCPUs (AMD EPYC).", "r²SCAN single point, 3 runs (18 atoms): from 9 s (48 k-points) to 13 s (256 k-points) on 4 vCPUs (AMD EPYC), summing to 35 s.", "r²SCAN relaxation (18 atoms, 48 k-points, 6 steps): 10 s on 4 vCPUs (AMD EPYC).", "r²SCAN single point with band energies, 3 runs (18 atoms, 48 k-points): from 10 s (bands at 12 k-points) to 17 s (bands at 53 k-points) on 4 vCPUs (AMD EPYC), summing to 38 s.", "r²SCAN+SOC single point with band energies (18 atoms, 48 k-points, bands at 13 k-points): 9 s on 16 vCPUs (AMD EPYC).", "Together these used 8.9 vCPU-minutes."]}}